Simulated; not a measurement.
{"formula": "YCu3Zn2", "space_group": "P6/mmm", "property": "optical response and colour of a metal", "method": {"name": "r²SCAN", "program": "dft", "known_error": "In our tests on 21 metals, its reflectance near 633 nm missed the measured one by 4 percentage points in the median, but by 19 to 28 in copper, TiN and AuAl₂, and in an earlier test by 38 in VN."}, "notes": ["The spectrum is that of independent particles, without local fields or spin–orbit coupling. The free electrons' damping isn't calculated, but taken as 0.1 eV. The transitions between bands are smeared by 0.1 eV, and their lifetimes, which would smooth peaks and dips, are left out.", "A reflectance is a flat surface's at normal incidence, and the colour is that of its mirror reflection in daylight. They and ε are means over polarisations. The film is free-standing and has that mean ε, and the sunlight is AM1.5G. The sphere is far smaller than the wavelength, and a value for a range is a mean over photon energy.", "r²SCAN puts the filled d bands of Cu too high, so any transitions from them begin too low, in a true metal by some tenths of an eV.", "The lowest plasmon is taken as the first energy at which ε₁ rises through zero with an ε₂ under 2, or under 5 if that zero is sharp. The strongest peak of energy loss can lie far higher. Over 8 eV ε₁ often grazes zero, so the plasmon can be many eV wide, and another zero could have counted. Its energy hasn't been tested against measurement."], "caution": "The crystal's structure or ground state is in some doubt; see the notes after the results.", "structure": {"cell": {"a": 5.151, "c": 4.008}, "sites": [["Y", "1a", 0, 0, 0], ["Cu", "3g", 0.5, 0, 0.5], ["Zn", "2c", "1/3", "2/3", 0]], "relaxed_in": "r²SCAN", "starting_structure": "a calculated one from the Alexandria database"}, "values": {"unscreened_plasma_energy_of_free_electrons_eV": 5.96, "least_unscreened_plasma_energy_over_polarisations_eV": 5.15, "polarisation_of_plasmon_and_onset": "along c", "lowest_plasmon_eV": 12.38, "interband_onset_eV": null, "reflectance_percent": {"450 nm": 46, "550 nm": 65, "633 nm": 75, "650 nm": 77}, "permittivity_at_633_nm": {"ε1": -11, "ε2": 6.8}, "interband_ε2": {"0.5 eV": 107, "0.75 eV": 54, "1 eV": 33, "1.25 eV": 21, "1.5 eV": 13, "2 eV": 6.3, "3 eV": 7.1, "5 eV": 6.2}, "plasmonic_quality_−ε1/ε2_at_633_nm": 1.6, "colour_CIELAB": {"L*": 84, "a*": 2, "b*": 18, "C*": 18}, "sunlight_absorbed_by_an_opaque_piece_percent": 27, "daylight_through_a_10_nm_film_percent": 47, "width_of_hyperbolic_range_eV": 0.0, "absorption_of_a_small_sphere_in_water_um2_per_um3": {"400 to 700 nm": 32, "700 to 1350 nm": 2.7}, "mean_interband_ε2_from_800_to_2500_nm": 40}, "ground_state": {"method": "r²SCAN", "program": "dft", "energy_above_hull_meV_per_atom": 38, "magnetic_order": "none"}, "notes_on_the_results": {"notes": ["The free electrons' plasma energy is 5.96 eV (5.2 across c and 7.3 along c). The plasmon is given for light polarised along c, where the crystal conducts best. That polarisation's ε₁ first rises through zero at 3.17 eV, but with an ε₂ of 4.1 that is too damped to count as a plasmon. With such a loss a zero counts only if its width is under a fifth of its energy, and this one's width is 0.80 eV. The lowest zero that is sharp, or has little loss, is the plasmon at 12.38 eV.", "Up to 8 eV, the mean ε₂ of the transitions between bands has a local peak of 10 at 4.2 eV. For light polarised along c, the ε₂ of the transitions between bands is already over 1 at 0.3 eV, the lowest energy that is looked at, so no onset is given. A clear window, in which it stays under 1 just above the plasmon, is looked for only where the plasmon lies under 5 eV.", "At 633 nm, by axis, ε is −9.3 + 8.3i across c and −15 + 3.9i along c. Depending on the polarisation, it reflects 69% across c and 88% along c, a contrast of 20 points by the unrounded values.", "Between 0.5 and 5 eV, a small sphere of it in water absorbs with its most prominent peak at 2.71 eV, where its cross-section for each volume is 47 μm² per μm³ and ε is −3.5 + 3.7i for the polarisation that absorbs most. By 5 eV that cross-section has risen further, to 82. The sphere's plasmon needs ε₁ near −3.5 and a small ε₂.", "From 3.18 eV to 3.43 eV, ε₁ is negative for one polarisation and positive for another, and that is the widest of several such stretches. But to count as hyperbolic it has to be larger in size than ε₂ in both, and no such range is 0.05 eV wide. Within that stretch it comes nearest at 3.21 eV, where ε is −0.57 + 8.3i across c and 0.39 + 4.2i along c.", "The remaining notes are on the crystal's structure and ground state.", "Another structure of this formula, one built by analogy with a form of CeCu₃Al₂, in space group Cmmm, lies 38 meV per atom below the crystal."]}, "run_times": {"this_property": ["r²SCAN single point with independent-particle optics (6 atoms, 891 k-points, 82 bands, k·p interpolation between the k-points): 72 s on 4 vCPUs (Intel Xeon)."]}}